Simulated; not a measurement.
{"formula": "V6CoRh5", "space_group": "Immm", "property": "a calculation that gave no result", "of": {"calculation": "magnetocrystalline anisotropy", "settings": {"functional": "r2SCAN", "self-consistent": false}}, "method": {"name": "magnetocrystalline anisotropy, for the crystal as relaxed in r²SCAN", "program": "dft"}, "notes": ["The remaining notes are on the crystal's structure and ground state.", "r²SCAN puts the magnetic metals Cr, Fe and Co too low in energy beside many of their compounds, so one that has been made can seem unstable, most of all where that element is among its competing phases.", "r²SCAN can give a metal moments that are too large, or that the real one lacks, and can choose the wrong order."], "caution": "The crystal's structure or ground state is in some doubt; see the notes after the results.", "structure": {"cell": {"a": 3.845, "b": 7.173, "c": 11.522}, "sites": [["V", "4g", 0, 0.2422, 0], ["V", "8l", 0, 0.2537, 0.3359], ["Co", "2b", 0, 0.5, 0.5], ["Rh", "2c", 0.5, 0.5, 0], ["Rh", "4i", 0, 0, 0.1643], ["Rh", "4j", 0.5, 0, 0.3323]], "relaxed_in": "r²SCAN", "starting_structure": "a calculated one from the Alexandria database"}, "ground_state": {"method": "r²SCAN", "program": "dft", "energy_above_hull_meV_per_atom": 54, "magnetic_order": "ferrimagnetic", "kind_of_order_is_decided_in_this_method": false}, "notes_on_the_results": {"notes": ["The anisotropy is not settled, since the spins' response to spin–orbit coupling comes out unstable. An unstable response may be the method's fault, or the calculated collinear order may be no minimum.", "The remaining notes are on the crystal's structure and ground state.", "The magnetic order is undecided, since the lowest states are too close to rank with confidence."]}, "run_times": {"this_calculation": ["r²SCAN single point with force-theorem magnetic anisotropy, stopped by an error, 3 runs (12 atoms, 360 k-points, spin-polarised): 54 s to 3.0 min each on 16 vCPUs (AMD EPYC), summing to 4.9 min."]}}